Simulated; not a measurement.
{"formula": "BaMn2As2", "space_group": "I4/mmm", "property": "sound speeds, the Debye temperature, and rough estimates of the thermal conductivity", "method": {"name": "Christoffel's equation for sound, starting from the crystal as relaxed in PBE", "program": "dft", "run_in": "PBE", "by_quantity": ["Debye temperature, longitudinal speed of sound, transverse speed of sound: PBE, from the elastic constants"], "in_general": "The elastic constants, from strained cells in the ground state's own method, give the speeds and the Debye temperature. Cahill's model gives the conductivity of a glass, and Slack's formula a rough one for the crystal, with no scattering calculated and the anharmonicity guessed from Poisson's ratio. In our test on 51 measured crystals, with r²SCAN's elastic constants, Slack's was typically off by a factor of 2.6, either way. The ground state's own program gives the stresses. Our own scripts fit the elastic constants to them, and apply the published formulas."}, "structure": {"cell": {"a": 4.099, "c": 13.324}, "sites": [["Ba", "2a", 0, 0, 0], ["Mn", "4d", 0, 0.5, 0.25], ["As", "4e", 0, 0, 0.3579]], "relaxed_in": "PBE", "starting_structure": "a calculated one from the Materials Project"}, "values": {"longitudinal_sound_speed_of_a_polycrystal_in_km/s": 3.88, "shear_sound_speed_of_a_polycrystal_in_km/s": 2.25, "Debye_mean_of_the_sound_speeds_in_km/s": 2.49, "highest_sound_speed_in_any_direction_in_km/s": 4.17, "lowest_sound_speed_in_any_direction_in_km/s": 2.08, "acoustic_impedance_of_a_polycrystal_in_MRayl": 22.8, "Debye_temperature_from_the_elastic_constants_in_K": 263, "least_lattice_thermal_conductivity_at_300_K_by_Cahill's_model_in_W/(m_K)": 0.56, "lattice_thermal_conductivity_at_300_K_by_Slack's_formula_in_W/(m_K)": 6.8}, "notes_on_the_results": {"notes": ["Sound, from the elastic constants by the DFT code's PBE: in a polycrystal 3.88 km/s lengthwise and 2.25 in shear, from a bulk modulus of 48.6 GPa, a shear modulus of 29.9 GPa and a density of 5.89 g/cm³. Its acoustic impedance is 22.8 MRayl.", "The three waves' speeds in km/s are 4.17, 2.35 and 2.14 along a; 3.56, 2.14 and 2.14 along c. Over all directions they range from 2.08 to 4.17.", "Debye temperature: 263 K, from a mean speed of 2.49 km/s, which is over the single crystal's directions and weights the slowest waves most.", "Cahill's model gives 0.56 W/(m K) at 300 K for the conductivity that its lattice would have as a glass, which is roughly the least that it could have.", "Slack's formula gives 6.8 W/(m K) at 300 K, for 5 atoms in the primitive cell and a Grüneisen parameter of 1.47, which is only guessed from Poisson's ratio, 0.24. No scattering of phonons was calculated."]}, "run_times": {"this_calculation": ["PBE relaxation in a fixed cell for the elastic constants, 5 runs (5 atoms, 17×17×17 k-mesh, spin-polarised): from 30 s (1 step) to 7.7 min (4 steps) on 16 vCPUs, summing to 21 min."]}}